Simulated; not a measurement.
{"formula": "TlTbS2", "space_group": "R-3m", "property": "Seebeck coefficient against doping and temperature", "of": {"carriers": "electrons"}, "method": {"name": "Boltzmann equation at a constant relaxation time, on HSE06's bands without spin–orbit coupling, as our own script fitted them to its levels and r²SCAN's", "program": "Our DFT code and BoltzTraP2 26.3.1", "known_error": "In our only tests with gaps over 1 eV in r²SCAN, on three oxides and TiCoSb, whose gaps reach 2.2 eV, it fell short of all 14 measured coefficients, typically by a third. Those tests were with spin–orbit coupling."}, "notes": ["BoltzTraP2 interpolated the bands from 259 k-points that symmetry leaves distinct, and misses further points near the edges by about 2 meV.", "Each mass is that of one parabolic band with as many electrons and the same conductivity or Seebeck coefficient.", "The values without an axis are for grains of all orientations side by side.", "While one sign of carrier conducts, the coefficient depends on how the relaxation time changes with energy, and not on its length. The second set of values has scattering in proportion to the density of states, which in doped crystals missed measurements by more, nearly always falling short, and sometimes had the wrong sign.", "Doping only moves the Fermi level in the static crystal's bands, which is crude at 10²¹ per cm³. Phonon drag and polarons are left out, and whether the crystal can be so doped or so heated isn't calculated.", "The remaining notes are on the crystal's structure and ground state.", "Tb is calculated as trivalent, with its 4f electrons held in the core, so their moment and levels are left out. Its PAW file is pslibrary's, regenerated with an added f projector that was set by agreement with VASP.", "The gap in r²SCAN+rVV10 is typically 20 to 30% too narrow, by our tests.", "With spin–orbit coupling a gap in r²SCAN+rVV10 is usually too narrow, so it needn't be nearer the real one than the gap without.", "The ground state's values with spin–orbit coupling are our DFT code's without it, plus the changes that VASP finds in r²SCAN, since our DFT code can't add it with our PAW files that hold 4f electrons in the core."], "caution": "Some of these results are doubtful; see the notes after them.", "values": {"net_doping_per_cm3": [1e+18, 1e+19, 1e+20, 1e+21], "seebeck_coefficient_microvolt_per_K": {"300 K": [-604, -406, -209, -77], "600 K": [-697, -499, -304, -141], "900 K": [-760, -562, -366, -186]}, "seebeck_coefficient_with_scattering_by_density_of_states_microvolt_per_K": {"300 K": [-573, -375, -178, -20], "600 K": [-635, -437, -240, -71], "900 K": [-686, -488, -291, -116]}, "seebeck_coefficient_by_axis_microvolt_per_K": {"a": {"300 K": [-618, -419, -224, -96], "600 K": [-725, -527, -332, -162], "900 K": [-787, -589, -392, -205]}, "c": {"300 K": [-590, -392, -194, -41], "600 K": [-658, -459, -262, -89], "900 K": [-706, -508, -311, -129]}}, "conductivity_over_relaxation_time_1e18_per_ohm_m_s": {"300 K": [0.033, 0.33, 3.4, 34], "600 K": [0.034, 0.34, 3.4, 33], "900 K": [0.033, 0.33, 3.2, 31]}, "conductivity_over_relaxation_time_by_axis_1e18_per_ohm_m_s": {"a": {"300 K": [0.024, 0.24, 2.6, 34], "600 K": [0.03, 0.3, 3.0, 35], "900 K": [0.033, 0.33, 3.3, 35]}, "c": {"300 K": [0.05, 0.5, 5.0, 34], "600 K": [0.042, 0.42, 4.0, 29], "900 K": [0.032, 0.32, 3.1, 24]}}, "fermi_level_above_the_conduction_band_bottom_eV": {"300 K": [-0.12, -0.06, 0.01, 0.15], "600 K": [-0.29, -0.17, -0.04, 0.13], "900 K": [-0.48, -0.31, -0.12, 0.09]}, "conductivity_mass_in_electron_masses": {"300 K": [0.86, 0.86, 0.83, 0.83], "600 K": [0.84, 0.84, 0.84, 0.86], "900 K": [0.87, 0.87, 0.87, 0.9]}, "seebeck_mass_in_electron_masses": {"300 K": [2.4, 2.3, 2.2, 2.7], "600 K": [2.4, 2.4, 2.4, 2.8], "900 K": [2.6, 2.6, 2.7, 2.8]}, "highest_power_factor_over_relaxation_time_1e10_W_per_m_K2_s": {"300 K": 20, "600 K": 65, "900 K": 110}, "doping_at_that_power_factor_per_cm3": {"300 K": 1e+21, "600 K": 1e+21, "900 K": 1e+21}, "seebeck_coefficient_at_that_power_factor_microvolt_per_K": {"300 K": -77, "600 K": -141, "900 K": -186}, "with_a_coefficient_of_at_least_100_microvolt_per_K": {"highest_power_factor_over_relaxation_time_1e10_W_per_m_K2_s": {"300 K": 17}, "doping_at_that_power_factor_per_cm3": {"300 K": 5e+20}, "seebeck_coefficient_at_that_power_factor_microvolt_per_K": {"300 K": -101}}, "gap_of_these_bands_eV": 2.12}, "structure": {"cell": {"a": 4.006, "c": 22.365}, "sites": [["Tl", "3a", 0, 0, 0], ["Tb", "3b", 0, 0, 0.5], ["S", "6c", 0, 0, 0.2337]], "relaxed_in": "r²SCAN+rVV10", "starting_structure": "a calculated one from the Materials Project"}, "ground_state": {"method": "r²SCAN+rVV10", "program": "our DFT code", "energy_above_hull_meV_per_atom": 0, "magnetic_order_without_4f_moments": "none"}, "notes_on_the_results": {"notes": ["The bands are r²SCAN's, corrected by a fit to HSE06's own levels at 78 k-points. Near the edges the fit misses a point that is left out of it by about 8 meV, on average.", "The bands have a gap of 2.12 eV, against a gap of 1.84 eV in r²SCAN. The 4f electrons of Tb are held in the core. That leaves out their moments, which would scatter the carriers, and their levels, which may lie in the gap and trap them.", "Within 0.3 eV of their bottom, the conduction bands have minima at the zone-boundary point k = (0, 0.5, 1) (3 valleys). Here k is in the reciprocal axes of the conventional cell. Valleys with a barrier of under 15 meV between them count as one.", "These bands leave out spin–orbit coupling, which our DFT code can't give with the PAW files that we made to hold 4f in the core. It would change the coefficient wherever it splits or moves a band's edge. In VASP's r²SCAN, the bands have a gap of 1.73 eV with it, and a gap of 1.84 eV without.", "The highest power factor is sought among the dopings of 10¹⁷ to 10²¹ per cm³ that give the coefficient the carriers' own sign, and leave the Fermi level within 0.5 eV of the gap. At 300, 600 and 900 K it is still rising at one of those limits. At 300 K its coefficient is under 100 μV/K in size, so the carriers' own conduction of heat would leave a poor thermoelectric.", "The remaining notes are on the crystal's structure and ground state.", "The ground state's band edges weren't searched for again with spin–orbit coupling, so its gap with that may be too wide."]}, "run_times": {"this_property": ["Our DFT code, r²SCAN single point, 2 runs (4 atoms): 4 s (400 k-points) and 6 s (100 k-points) on 4 vCPUs (AMD EPYC).", "Our DFT code, r²SCAN single point with band energies, 10 runs (4 atoms, 100 k-points): from 4 s (bands at 11 k-points) to 9 s (bands at 183 k-points) on 4 vCPUs (AMD EPYC), summing to 58 s.", "Gaussian-process model of a hybrid's correction to the bands, 4 runs: 1 s each on 4 vCPUs (Intel Xeon), summing to 4 s.", "Our DFT code, HSE06 single point with band energies, 3 runs (4 atoms, 50 k-points, light settings): from 50 s (bands at 20 k-points) to 73 s (bands at 28 k-points) on 16 vCPUs (AMD EPYC), summing to 3.1 min.", "BoltzTraP2, band interpolation and Boltzmann transport (4 atoms, 3 bands, 259 irreducible k-points): 11 s on 4 vCPUs (Intel Xeon).", "BoltzTraP2, band interpolation and search for valleys (4 atoms, 3 bands, 259 irreducible k-points): 11 s on 4 vCPUs (Intel Xeon).", "Together these used 55 vCPU-minutes."]}}